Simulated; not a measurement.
{"formula": "Cu2GaAlSe4", "space_group": "I-4", "property": "Seebeck coefficient against doping and temperature", "of": {"carriers": "holes"}, "method": {"name": "Boltzmann equation at a constant relaxation time, on r²SCAN's bands with spin–orbit coupling", "program": "The DFT code and BoltzTraP2 26.3.1", "known_error": "In our tests on 18 doped crystals with gaps under 1 eV in r²SCAN, it missed 76 measured coefficients by 24 μV/K in the median, and nine in ten by under 100."}, "notes": ["BoltzTraP2 interpolated the bands from 216 k-points that symmetry leaves distinct, and misses further points near the edges by about 2 meV.", "Each mass is that of one parabolic band with as many holes and the same conductivity or Seebeck coefficient.", "The values without an axis are for grains of all orientations side by side.", "While one sign of carrier conducts, the coefficient depends on how the relaxation time changes with energy, and not on its length. The second set of values has scattering in proportion to the density of states, which in doped crystals missed measurements by more, nearly always falling short, and sometimes had the wrong sign.", "Doping only moves the Fermi level in the static crystal's bands, which is crude at 10²¹ per cm³. Phonon drag and polarons are left out, and whether the crystal can be so doped or so heated isn't calculated.", "The remaining notes are on the crystal's structure and ground state.", "r²SCAN puts Cu's and Ag's filled d levels too high, so such a compound's gap is typically 0.6 to 1.1 eV too narrow, and can close."], "caution": "Some of these results are doubtful; see the notes after them.", "structure": {"cell": {"a": 5.603, "c": 11.068}, "sites": [["Cu", "2a", 0, 0, 0], ["Cu", "2c", 0, 0.5, 0.25], ["Ga", "2b", 0, 0, 0.5], ["Al", "2d", 0, 0.5, 0.75], ["Se", "8g", 0.2483, 0.2494, 0.8741]], "relaxed_in": "r²SCAN", "starting_structure": "a calculated one from the Materials Project"}, "values": {"net_doping_per_cm3": [1e+18, 1e+19, 1e+20, 1e+21], "seebeck_coefficient_microvolt_per_K": {"300 K": [496, 308, 164, 76], "600 K": [661, 464, 280, 136], "900 K": [659, 544, 351, 177]}, "seebeck_coefficient_with_scattering_by_density_of_states_microvolt_per_K": {"300 K": [371, 184, 61, 25], "600 K": [517, 323, 150, 49], "900 K": [-324, 381, 224, 81]}, "seebeck_coefficient_by_axis_microvolt_per_K": {"a": {"300 K": [520, 328, 170, 77], "600 K": [669, 472, 285, 136], "900 K": [658, 547, 353, 178]}, "c": {"300 K": [466, 281, 154, 74], "600 K": [648, 452, 273, 134], "900 K": [659, 538, 346, 176]}}, "conductivity_over_relaxation_time_1e18_per_ohm_m_s": {"300 K": [0.035, 0.34, 2.9, 24], "600 K": [0.027, 0.27, 2.6, 22], "900 K": [0.024, 0.23, 2.2, 20]}, "conductivity_over_relaxation_time_by_axis_1e18_per_ohm_m_s": {"a": {"300 K": [0.029, 0.29, 2.8, 23], "600 K": [0.025, 0.25, 2.5, 22], "900 K": [0.023, 0.22, 2.1, 19]}, "c": {"300 K": [0.047, 0.44, 3.3, 26], "600 K": [0.031, 0.31, 2.9, 24], "900 K": [0.026, 0.25, 2.4, 21]}}, "undoped_seebeck_coefficient_microvolt_per_K": {"600 K": -605, "900 K": -406}, "undoped_seebeck_coefficient_with_scattering_by_density_of_states_microvolt_per_K": {"600 K": -802, "900 K": -519}, "undoped_seebeck_coefficient_by_axis_microvolt_per_K": {"a": {"600 K": -620, "900 K": -414}, "c": {"600 K": -577, "900 K": -390}}, "undoped_conductivity_over_relaxation_time_1e18_per_ohm_m_s": {"600 K": 0.00035, "900 K": 0.017}, "undoped_conductivity_over_relaxation_time_by_axis_1e18_per_ohm_m_s": {"a": {"600 K": 0.00035, "900 K": 0.016}, "c": {"600 K": 0.00036, "900 K": 0.017}}, "undoped_carriers_of_each_sign_per_cm3": {"600 K": 1700000000000000.0, "900 K": 8.9e+16}, "fermi_level_below_the_valence_band_top_eV": {"300 K": [-0.07, -0.01, 0.07, 0.21], "600 K": [-0.23, -0.11, 0.01, 0.18], "900 K": [-0.43, -0.25, -0.07, 0.14]}, "conductivity_mass_in_electron_masses": {"300 K": [0.8, 0.83, 0.96, 1.2], "600 K": [1.0, 1.0, 1.1, 1.3], "900 K": [1.2, 1.2, 1.3, 1.4]}, "seebeck_mass_in_electron_masses": {"300 K": [1.0, 1.1, 1.5, 2.6], "600 K": [1.8, 1.9, 2.0, 2.6], "900 K": [2.3, 2.3, 2.4, 2.6]}, "highest_power_factor_over_relaxation_time_1e10_W_per_m_K2_s": {"300 K": 14, "600 K": 41, "900 K": 62}, "doping_at_that_power_factor_per_cm3": {"300 K": 1e+21, "600 K": 1e+21, "900 K": 1e+21}, "seebeck_coefficient_at_that_power_factor_microvolt_per_K": {"300 K": 76, "600 K": 136, "900 K": 177}, "with_a_coefficient_of_at_least_100_microvolt_per_K": {"highest_power_factor_over_relaxation_time_1e10_W_per_m_K2_s": {"300 K": 12}, "doping_at_that_power_factor_per_cm3": {"300 K": 5e+20}, "seebeck_coefficient_at_that_power_factor_microvolt_per_K": {"300 K": 100}}, "gap_of_these_bands_eV": 0.96}, "ground_state": {"method": "r²SCAN", "program": "dft", "energy_above_hull_meV_per_atom": 1, "magnetic_order": "none"}, "notes_on_the_results": {"notes": ["The undoped crystal's own electrons and holes change the coefficient by 10 μV/K or more up to 10¹⁸ per cm³ at 900 K, and the second set's often at heavier doping and lower temperature too. Those values hang on the gap, and on giving electrons and holes the same relaxation time. r²SCAN usually makes a gap too narrow. HSE06 gives these bands a gap of 1.73 eV.", "The bands have a gap of 0.96 eV, against a gap of 0.98 eV without spin–orbit coupling.", "Within 0.3 eV of their top, the valence bands have maxima at Γ (one valley), at Γ (one valley, 0.10 eV lower) and at Γ (one valley, 0.20 eV lower).", "The undoped values hang on the gap, and the coefficient above all on the assumption that electrons and holes have the same relaxation time. At 600 and 900 K they hold only for a perfect crystal, since a real one's defects can outnumber so few carriers. At 600 K the coefficient can be tens of μV/K off, since the sums count no state over 18 kT from the Fermi level. At 300 K the gap is too wide for the sums to give them.", "The highest power factor is sought among the dopings of 10¹⁷ to 10²¹ per cm³ that give the coefficient the carriers' own sign, and leave the Fermi level within 0.5 eV of the gap. At 300, 600 and 900 K it is still rising at one of those limits. At 300 K its coefficient is under 100 μV/K in size, so the carriers' own conduction of heat would leave a poor thermoelectric."]}, "run_times": {"this_property": ["r²SCAN+SOC single point with band energies, 4 runs (8 atoms, 5×5×5 k-mesh): from 13 s (bands at 15 k-points) to 30 s (bands at 88 k-points) on 16 vCPUs (AMD EPYC), summing to 92 s.", "BoltzTraP2, band interpolation and Boltzmann transport (8 atoms, 14 bands, 216 irreducible k-points): 11 s on 4 vCPUs (AMD EPYC).", "BoltzTraP2, band interpolation and search for valleys (8 atoms, 14 bands, 216 irreducible k-points): 9 s on 4 vCPUs (AMD EPYC).", "Together these used 26 vCPU-minutes."]}}